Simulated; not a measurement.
{"formula": "Mg2InSbN4", "space_group": "Pmn2_1", "property": "self-trapping of a carrier as a small polaron", "of": {"carrier": "hole"}, "method": {"name": "r²SCAN supercell at one k-point, searched from several distortions in PBEsol, with the carrier's self-interaction avoided by taking its energy from an orbital of the distorted, neutral cell and its forces from a run with a twentieth of it, and corrected for the cell's size", "program": "VASP 6.6.1, with our DFT code for the permittivities, and pydefect 0.10.1 for the correction", "known_error": "In 34 cases in oxides and halides, of which only three were free holes, it agreed with measurement on whether a carrier traps itself."}, "notes": ["A starting distortion around a single atom was calculated for N, and for no other element.", "Only a few of the crystal's bonds and sites were distorted, so a trap elsewhere isn't ruled out.", "The values leave out spin–orbit coupling.", "The remaining notes are on the crystal's structure and ground state.", "The gap in r²SCAN is typically 20 to 30% too narrow, by our tests."], "structure": {"cell": {"a": 6.831, "b": 5.943, "c": 5.486}, "sites": [["Mg", "4b", 0.2492, 0.167, 0], ["In", "2a", 0, 0.3351, 0.4989], ["Sb", "2a", 0, 0.6701, 0.9952], ["N", "2a", 0, 0.349, 0.1022], ["N", "2a", 0, 0.6779, 0.632], ["N", "4b", 0.2355, 0.8337, 0.1177]], "relaxed_in": "r²SCAN", "starting_structure": "a calculated one from the Alexandria database"}, "values": {"trapping_energy_eV": 0.0}, "ground_state": {"method": "r²SCAN", "program": "our DFT code", "energy_above_hull_meV_per_atom": 7, "magnetic_order": "none"}, "notes_on_the_results": {"notes": ["The supercell has 64 atoms, and its images lie 10.6 Å apart. In that cell, at one mean-value k-point, away from Γ, VASP relaxed three starting distortions with PBEsol, and then with r²SCAN the two lowest that stayed localised. In r²SCAN, at that k-point, the undistorted cell's highest filled orbital is 88% on N, counting only what lies within spheres about the atoms.", "No self-trapped hole was found. Held on a single N (one with 1 In, 2 Mg and 1 Sb neighbours), it costs 0.10 eV more than a free hole at the valence-band top, and is on the verge of spreading out. So the trapping energy is given as 0. A large polaron, wider than the cell, isn't ruled out."]}, "run_times": {"this_property": ["Our DFT code, r²SCAN single point (16 atoms, 48 k-points): 11 s on 4 vCPUs (AMD EPYC).", "Our DFT code, r²SCAN DFPT Γ-point phonons, permittivity and Born charges with their ground state (16 atoms, 72 k-points, 336-point k-mesh for the density and further k-points of its own for the field's response): 2.9 min on 16 vCPUs (AMD EPYC).", "pydefect, finite-size charge corrections, 4 runs: 3 to 4 s each on 4 vCPUs (AMD EPYC), summing to 14 s."]}}